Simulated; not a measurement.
{"film": "amorphous Ga₂O₃", "guest": "Al", "charge": "+1", "method": "Plane-wave PAW DFT in our DFT code, at Γ, in fixed periodic cells with one added atom of the guest. Many starts were proposed by a learned potential, and r²SCAN found every structure here, with a cutoff of 330 eV, coarse grids and a held total spin. Energies are single points at those structures, with a free spin and the program's search for lower electronic states, in r²SCAN, r²SCAN+rVV10 and PBEsol at 570 eV, and in HSE06 and DD-PBE0 at 510 eV. (The cutoffs are smooth, and the program's warnings quote their upper ends, 10% higher.) Another method may prefer another site, spin or path than r²SCAN's. DD-PBE0 is PBE0 with 1/ε∞ of exact exchange, here 0.29. A full shell with a wide gap was tested for a magnetic state only in r²SCAN. There is no spin–orbit coupling, and no thermal or zero-point term. A cell's highest filled and lowest empty Kohn–Sham levels are given where they lie at the guest, shifted for its images, which can put them outside the gap.", "cells": "The film is modelled by 6 periodic cells, with no surface, which were chosen from 8 for a low energy and a wide gap. First the learned potential PET-MAD-S 1.6 quenched them from the melt at a median rate of about 50 K/ps, with springs to keep hot anions from pairing. r²SCAN, in an earlier build of our DFT code, then aged each by keeping whichever of over 100 local disturbances lowered it, and r²SCAN+rVV10 relaxed it to zero stress. This record uses 2 of them.", "check_against_measurements": "This film and charge haven't been checked. In the method's main check, which it missed, singly charged ions' barriers in SiO₂ and As₂Se₃ were about a quarter too low. Six looser comparisons were from 56% too low to 31% too high, and four disputed or doubtful measurements were missed by factors of 2 to 9.", "known_errors": "Cells' barriers scatter by a median 21% of their mean. A missed chain leaves a barrier too high, and a missed site too low. Searched twice as hard from another seed, 11 barriers under 2.8 eV moved by a mean of 7% (37% at worst). Higher ones are usually too high: 11 moved by a mean of 12% (39% at worst), mostly downwards. The RPA, at r²SCAN's structures, differed from 113 full shells' barriers by a mean of 4%, and VASP's r²SCAN from 14 barriers by 1%. In cells four times as large, 9 barriers at charge +1 moved by a mean of 1.4%, and 3 other saddles weren't found again. Real films have rarer and deeper traps, and other defects, than a few small cells do.", "film_alone": {"atoms_in_a_cell": {"Ga": 42, "O": 63}, "density_g_per_cm3": 5.33, "r²SCAN_permittivity_at_Γ_as_a_median_of_three_cells": {"static": 11.27, "optical": 3.47}, "gap_at_Γ_eV": {"r²SCAN": 2.6, "r²SCAN+rVV10": 2.55, "PBEsol": 1.95, "HSE06": 3.78, "DD-PBE0": 4.93}}, "definitions": "A cell's barrier is the highest top on the lowest chain of hops found that takes the guest from its lowest site to a site at least 10 Å away, and counts from the lowest site. The search, in r²SCAN, pulled the guest from the low sites in many directions, ran elastic bands between some of them, converged the saddles that mattered, and relaxed to both sides of each. The other methods were run only at the first site and r²SCAN's one or two highest tops, so they can miss their own highest. It's that atom's own barrier, with no field and no other defect. The charge is the whole cell's, and the barrier has no correction for its images. The film's strain energy is that of its atoms as they stand, with the guest taken away, over the untouched film. Its lasting change compares the last site with the first, each emptied and relaxed. Two of the film's atoms count as bonded up to 0.33 Å over their covalent radii's sum, unless both are Si, Ge, B or P and they share two or more N, O or C neighbours. A bond is listed as broken or made only if their distance also changes by over 0.5 Å, and a metal's contacts with metals, Si or Ge aren't listed.", "mean_barrier_eV": {"r²SCAN": 3.5, "r²SCAN+rVV10": 3.45, "PBEsol": 3.16, "HSE06": 3.66, "DD-PBE0": 3.76}, "methods_spread_percent_of_r²SCAN's": 17, "methods_agree_on_the_cells'_order": true, "rates": {"about": "log₁₀ of the rate a second of such a move, from each method's mean barrier, with an assumed prefactor of 10¹³ a second, no field, and the film and the charge unchanged. An error of 0.2 eV is 1.5 powers of ten at 400 °C.", "100 °C": {"r²SCAN": -34.3, "r²SCAN+rVV10": -33.6, "PBEsol": -29.7, "HSE06": -36.4, "DD-PBE0": -37.8, "r²SCAN's_slowest_and_fastest_cells": [-36.6, -32.0]}, "400 °C": {"r²SCAN": -13.2, "r²SCAN+rVV10": -12.8, "PBEsol": -10.7, "HSE06": -14.4, "DD-PBE0": -15.2, "r²SCAN's_slowest_and_fastest_cells": [-14.5, -11.9]}}, "by_cell": {"cell 1": {"search": "5 paths that a learned potential proposed, 289 pulls and 24 bands met 249 sites and 41 converged saddles, in 17,841 force calls, of which the last 1,351 gained little or nothing.", "barrier_eV": {"r²SCAN": 3.67, "r²SCAN+rVV10": 3.65, "PBEsol": 3.48, "HSE06": 3.76, "DD-PBE0": 3.84, "RPA on r²SCAN's orbitals, at Γ only, with a screening cutoff of 400 eV": 3.84}, "r²SCAN": {"lowest_site": {"film's_bonds_changed": {"broken": {"Ga–O": 12}, "made": {"Ga–O": 9}}, "neighbours_Å": "O 1.78, O 1.80, O 1.87, O 1.90, O 1.91", "guest's_Bader_charge_e": 2.59, "cell's_moment_μB": 0, "film's_strain_energy_eV": 8.06, "atoms_within_3.6_Å_of_the_guest_xyz": "O -1.30 -0.06 1.22; O 0.03 1.59 -0.84; O 1.01 -1.56 0.17; O 1.43 0.70 1.03; O -0.63 -1.01 -1.49; Ga 1.79 2.18 -0.31; Ga 0.12 -2.69 -1.02; Ga 2.44 -1.08 1.29; O 2.49 0.88 -1.60; Ga -2.43 -1.44 1.56; Ga 1.28 1.01 2.89; Ga -1.22 2.39 -1.97; Ga -1.14 -0.42 -3.14; O -2.72 2.00 -0.88; Ga -1.56 0.74 3.11"}, "highest_top": {"distance_from_the_lowest_site_Å": 4.0, "film's_bonds_changed_since_then": {"broken": {"Ga–O": 11}, "made": {"Ga–O": 11}}, "neighbours_Å": "O 1.77, O 1.80, O 1.83, O 1.98", "guest's_Bader_charge_e": 2.55, "cell's_moment_μB": 0, "film's_strain_energy_eV": 7.02, "atoms_within_3.6_Å_of_the_guest_xyz": "O -1.08 -1.32 0.47; O -0.92 1.38 -0.69; O 1.63 0.82 0.18; O 0.39 -0.26 -1.93; O -0.76 0.70 2.45; Ga 1.81 1.02 -1.69; Ga -2.13 -0.40 1.79; Ga -1.33 0.55 -2.59; O 1.83 -2.31 -0.53; Ga -0.56 3.19 -0.39; Ga 1.49 -1.79 -2.30; Ga 2.04 2.25 1.47; O 0.47 3.18 1.12; O -2.96 1.28 1.37; O -3.05 0.43 -1.73; Ga -3.12 1.73 -0.41"}, "hops": [{"top_eV": 2.9, "neighbours_at_the_top_Å": "O 1.79, O 1.83, O 1.85, O 1.86, O 2.01", "next_site_eV": 0.98, "neighbours_there_Å": "O 1.80, O 1.80, O 1.82, O 1.87, O 1.92", "guest_moves_Å": 0.3, "film's_largest_move_Å": 3.3, "lesser_sites_passed": 2}, {"top_eV": 3.4, "neighbours_at_the_top_Å": "O 1.72, O 1.78, O 1.82, O 2.37", "next_site_eV": 2.53, "neighbours_there_Å": "O 1.78, O 1.85, O 1.88, O 1.95", "guest_moves_Å": 4.1, "film's_largest_move_Å": 2.0, "lesser_sites_passed": 8}, {"top_eV": 3.67, "neighbours_at_the_top_Å": "O 1.77, O 1.80, O 1.83, O 1.98", "next_site_eV": 0.27, "neighbours_there_Å": "O 1.76, O 1.77, O 1.79, O 1.82", "guest_moves_Å": 3.8, "film's_largest_move_Å": 1.8, "lesser_sites_passed": 7}, {"top_eV": 3.42, "neighbours_at_the_top_Å": "O 1.77, O 1.84, O 2.14, O 2.25, Ga 2.52", "next_site_eV": 2.18, "neighbours_there_Å": "O 1.75, O 1.79, O 1.81, O 1.82", "guest_moves_Å": 2.4, "film's_largest_move_Å": 2.6, "lesser_sites_passed": 2}, {"top_eV": 3.48, "neighbours_at_the_top_Å": "O 1.80, O 1.83, O 1.85, Ga 2.48", "next_site_eV": 1.09, "neighbours_there_Å": "O 1.74, O 1.75, O 1.78, O 1.83", "guest_moves_Å": 2.0, "film's_largest_move_Å": 2.0, "lesser_sites_passed": 3}, {"top_eV": 3.64, "neighbours_at_the_top_Å": "O 1.68, O 1.70, O 1.74, O 2.34", "next_site_eV": 2.25, "neighbours_there_Å": "O 1.73, O 1.78, O 1.85, O 1.89, O 2.03", "guest_moves_Å": 2.3, "film's_largest_move_Å": 1.6, "lesser_sites_passed": 1}], "film's_bonds_changed_at_the_end": {"broken": {"Ga–O": 16}, "made": {"Ga–O": 18}}, "lasting_change_in_the_film_eV": -1.77}}, "cell 2": {"search": "11 paths that a learned potential proposed, 185 pulls and 3 bands met 191 sites and 55 converged saddles, in 12,224 force calls, of which the last 5,327 gained little or nothing.", "barrier_eV": {"r²SCAN": 3.33, "r²SCAN+rVV10": 3.25, "PBEsol": 2.84, "HSE06": 3.55, "DD-PBE0": 3.69}, "r²SCAN": {"lowest_site": {"film's_bonds_changed": {"broken": {"Ga–O": 17}, "made": {"Ga–O": 15}}, "neighbours_Å": "O 1.77, O 1.78, O 1.78, O 1.79", "guest's_Bader_charge_e": 2.57, "cell's_moment_μB": 0, "film's_strain_energy_eV": 6.7, "atoms_within_3.6_Å_of_the_guest_xyz": "O -1.02 1.04 -1.00; O -0.04 -1.78 0.00; O 0.00 0.37 1.74; O 1.59 0.54 -0.60; O -2.43 -0.95 1.27; Ga 1.64 -2.49 0.36; Ga -0.65 2.24 1.97; Ga 2.34 1.94 0.46; Ga -0.71 0.81 -2.89; Ga -1.81 -2.50 0.32; Ga -1.40 -0.53 2.77; Ga -1.02 2.98 -1.13; O -0.72 -1.09 -3.09; O 1.11 2.84 1.57; O 2.64 -1.98 -1.12; Ga 3.13 -0.22 -1.59"}, "highest_top": {"distance_from_the_lowest_site_Å": 3.0, "film's_bonds_changed_since_then": {"broken": {"Ga–O": 13}, "made": {"Ga–O": 15}}, "neighbours_Å": "O 1.81, O 1.92, O 2.01, O 2.02, O 2.02", "guest's_Bader_charge_e": 2.58, "cell's_moment_μB": 0, "film's_strain_energy_eV": 8.51, "atoms_within_3.6_Å_of_the_guest_xyz": "O 1.53 0.46 -0.87; O 0.53 -1.57 0.97; O -1.27 1.55 0.12; O -1.69 -1.10 0.02; O 0.63 0.70 1.78; O -0.94 -0.28 -2.31; Ga -1.30 -1.71 1.87; Ga -0.42 2.22 1.79; Ga -2.90 0.33 0.41; O -2.02 -0.02 2.18; Ga -1.59 -2.07 -1.61; O 0.22 -2.68 -1.51; Ga 3.08 -0.44 -0.24; O 1.11 3.00 0.79; Ga 2.09 2.42 -0.87; Ga 1.18 -3.10 0.03; Ga 2.42 1.26 2.03; Ga 1.66 -1.45 2.63; O 2.99 -0.56 1.64; Ga -1.09 3.16 -0.92; O 0.43 2.99 -1.92"}, "hops": [{"top_eV": 2.62, "top_is": "the highest point of a pull or a band, as no saddle converged", "neighbours_at_the_top_Å": "O 1.72, O 1.76, O 1.76, O 1.94", "next_site_eV": 1.49, "neighbours_there_Å": "O 1.77, O 1.77, O 1.79, O 1.90", "guest_moves_Å": 2.9, "film's_largest_move_Å": 2.6, "lesser_sites_passed": 2}, {"top_eV": 3.33, "neighbours_at_the_top_Å": "O 1.81, O 1.92, O 2.01, O 2.02, O 2.02", "next_site_eV": 1.07, "neighbours_there_Å": "O 1.71, O 1.77, O 1.81, O 1.86", "guest_moves_Å": 2.8, "film's_largest_move_Å": 1.5, "lesser_sites_passed": 8}, {"top_eV": 2.05, "neighbours_at_the_top_Å": "O 1.66, O 1.73, O 1.76", "next_site_eV": 0.83, "neighbours_there_Å": "O 1.70, O 1.74, O 1.80, O 1.84", "guest_moves_Å": 2.5, "film's_largest_move_Å": 2.4}, {"top_eV": 3.02, "top_is": "the highest point of a pull or a band, as no saddle converged", "neighbours_at_the_top_Å": "O 1.70, O 1.76, O 1.83, O 2.34", "next_site_eV": 0.18, "neighbours_there_Å": "O 1.80, O 1.88, O 1.91, O 1.92, O 1.94, O 2.04", "guest_moves_Å": 1.3, "film's_largest_move_Å": 1.1}, {"top_eV": 3.2, "neighbours_at_the_top_Å": "O 1.75, O 1.76, O 1.77, O 2.17, O 2.40", "next_site_eV": 2.32, "neighbours_there_Å": "O 1.76, O 1.77, O 1.77, O 1.83", "guest_moves_Å": 3.0, "film's_largest_move_Å": 1.1}, {"top_eV": 2.91, "neighbours_at_the_top_Å": "O 1.76, O 1.79, O 1.82, O 2.05, O 2.35", "next_site_eV": 2.65, "neighbours_there_Å": "O 1.75, O 1.80, O 1.80, O 1.83", "guest_moves_Å": 1.2, "film's_largest_move_Å": 0.7}], "film's_bonds_changed_at_the_end": {"broken": {"Ga–O": 18}, "made": {"Ga–O": 21}}, "lasting_change_in_the_film_eV": -0.21}}}, "doubts": ["Some of these results are doubtful; see the notes after them."], "notes_on_the_results": {"doubts": ["At the lowest site in cell 1, in r²SCAN, r²SCAN+rVV10, PBEsol, HSE06 and DD-PBE0, an electron lies in the film, away from the guest.", "At the lowest site in cell 1, the program questions the state or energy in HSE06 and DD-PBE0 (gap_may_close).", "At the highest top in cell 1, in r²SCAN, r²SCAN+rVV10, PBEsol, HSE06 and DD-PBE0, an electron lies in the film, away from the guest.", "At the highest top in cell 1, the program questions the state or energy in HSE06 and DD-PBE0 (gap_may_close).", "The search in cell 1 was still finding lower chains or sites near its end.", "At the lowest site in cell 2, in r²SCAN, r²SCAN+rVV10, PBEsol, HSE06 and DD-PBE0, an electron lies in the film, away from the guest.", "At the lowest site in cell 2, the program questions the state or energy in HSE06 and DD-PBE0 (gap_may_close).", "At the highest top in cell 2, in r²SCAN, r²SCAN+rVV10, PBEsol, HSE06 and DD-PBE0, an electron lies in the film, away from the guest.", "At the highest top in cell 2, the program questions the state or energy in HSE06 and DD-PBE0 (gap_may_close)."]}, "run_times": ["further relaxations at one charge, in r²SCAN at the searches' cutoff, in our DFT code, 2 runs (106 atoms): 1,098 to 1,401 s each on 8 vCPUs (AMD EPYC).", "a stretch of the search for hops, in r²SCAN at the searches' cutoff, in our DFT code, 10 runs (106 atoms): 762 to 7,725 s each on 8 vCPUs (AMD EPYC).", "searches for saddles and their ends with a learned potential, and not DFT, 4 runs (106 atoms): 345 to 675 s each on one shared H100.", "saddles from proposed paths, in r²SCAN at the searches' cutoff, in our DFT code, 2 runs (106 atoms): 4,417 to 7,968 s each on 8 vCPUs (AMD EPYC).", "single points in r²SCAN, with the search for lower states, in our DFT code, 8 runs (105 to 106 atoms): 104 to 485 s each on 8 vCPUs (AMD EPYC).", "single points in r²SCAN, then r²SCAN+rVV10, then PBEsol, with the search for lower states, in our DFT code, 6 runs (106 atoms): 93 to 165 s each on 8 vCPUs (AMD EPYC, Intel Xeon).", "single points in HSE06, then DD-PBE0, with the search for lower states, in our DFT code, 6 runs (106 atoms): 12 to 26 s each on one H200.", "relaxations of the film with the guest taken out, in r²SCAN at the searches' cutoff, in our DFT code, 2 runs (105 atoms): 324 to 670 s each on 4 vCPUs (AMD EPYC).", "single point with r²SCAN, then the RPA, in our DFT code, 3 runs (106 atoms): 29 s each on one H200."]}